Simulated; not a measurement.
{"fragment": "NH3", "formula": "H3N", "covered_by": "F*, 8 in the cell, or 7.8 a nm²", "face": "Ir(111)", "about": "Part of a network of reactions for the thermal atomic layer deposition of Ir on itself. The slab was cut from the crystal at rev-vdW-DF2's lattice (a = 3.859 Å), and is 11.1 Å thick, with its lowest 67% of atoms held. In rev-vdW-DF2's tests of this slab with Cl, CO and an adatom, a finer k-mesh than the energies' moved an energy of adsorption by up to 0.02 eV (1.0%), a wider cell (where the site was the same) by 0.05 eV (2.3%), and more held layers by 0.06 eV (2.9%), where the percentages are of those energies' mean size.", "method": "Plane-wave PAW DFT in our DFT code. rev-vdW-DF2 made the structures and vibrations, from starts that learned potentials proposed, and r²SCAN+rVV10, optB88-vdW and RPBE are single points on those structures. optB88-vdW is close kin to rev-vdW-DF2, so their agreement shows little. RPBE has no dispersion, so it binds large fragments too weakly, to the slab and to each other. A star marks what is adsorbed. Energies are electronic, with no zero-point energy unless they say so. PET-MAD ran with D3 dispersion. The slab is Ir96, with its lowest 64 atoms held, in a cell of 1.03 nm² by 27.5 Å, with a dipole correction. Its k-mesh is 2×2 shifted for structures and 3×3 shifted for energies, which are extrapolated from a Gaussian smearing of 0.2 eV. Each energy had a search for lower electronic states. rev-vdW-DF2's also tested for a magnet, and the other methods have spin only where it found one. In a bond or a structure the slab's atoms are marked (s) and the layer's (l), and z is from the slab's highest atom under the layer alone. Atoms count as bonded within 1.22 times the sum of their covalent radii plus 0.1 Å, and hollows of different stacking aren't told apart. Wavenumbers are with the slab held still, so by the reduced mass the stretch of a bond to one of its atoms is too low, by up to about half where that atom is much the lighter. The layer is held still too, so the stretch of a heavy atom's bond to one of its light atoms can be several times too low. The layer's copies are spectators, and whatever the equation names is added to them. Every structure has that same count, which stay whole on the slab but are arranged anew, and its energy is taken against the layer alone, as its own search arranged it, which needn't be the lowest way. What is added can squeeze the spectators into the rest of a small cell, which can cost more than on a wide face at this coverage. Only a metal atom that is added, bare or in a complex, may bond to spectators, and not if one of its ligands is their like. Any other bond to one counts as another species, and so as another step. Whether such a layer would form, or last at a process's temperature, isn't tested here.", "the_layer_alone_in_rev-vdW-DF2": {"copies_by_their_bonds": {"F to 1 Ir": 8}}, "known_errors": ["Against 9 binding energies of H, O and small molecules on Ru, Rh and Ir, derived from measurements, the mean absolute error was 0.33 eV (29% of the mean size) in rev-vdW-DF2, 0.49 (43%) in r²SCAN+rVV10, 0.33 (29%) in optB88-vdW and 0.29 (25%) in RPBE. In rev-vdW-DF2, all of them were too strong. RPBE's error is mostly that of NH₃ and two alkanes, which it binds too weakly or not at all. In rev-vdW-DF2, 7 differences between them of over 0.2 eV (0.61 on average) were 25% off, and 100% had the right sign. So rev-vdW-DF2 missed our pass mark (0.2 eV and 25%, with differences under 50% off and 85% right in sign). Trends between faces are barely tested. No measured case had a halogen, a precursor or a large ligand, or was on Mo or a compound.", "That check is of clean faces. Among spectators only two values were checked, water's binding among O on Ru and CO's barrier to burning among O on Rh (with 0.44 of a layer, against the measured 0.5), and the mean absolute error was 0.18 eV (20% of the mean size) in rev-vdW-DF2, 0.33 (37%) in r²SCAN+rVV10, 0.18 (21%) in optB88-vdW and 0.27 (30%) in RPBE. These are too few for a pass.", "A lower arrangement may exist. A fragment that is no step's reactant has seldom had such a start.", "Of 161 random states and tops on covered faces, a search twice as long from another seed found one lower by over 0.1 eV for 29 (18%), by 1.12 eV at most, and only a higher one for 25. It found one for 1 of the 2 that had none.", "In 14 random cases with no spin in the narrower cells, VASP's r²SCAN+rVV10 gave the saddles' heights over their two ends within 0.008 eV of this program's on average (1.0% of their mean size), and 0.04 eV at worst."], "search": "The learned potential PET-MAD relaxed 72 starts, and then 32 changes to the lowest. Another learned potential relaxed the lowest again. DFT relaxed 4 of the proposed structures.", "reaction": "NH3(g) → NH3*", "its_energy_eV": {"covered": {"rev-vdW-DF2": -2.72, "r²SCAN+rVV10": -3.01, "optB88-vdW": -2.73, "RPBE": -1.98, "range": "1.03 eV, 39% of their mean size (0.29 eV without RPBE)", "signs": "agree"}, "clean": {"rev-vdW-DF2": -1.3, "r²SCAN+rVV10": -1.48, "optB88-vdW": -1.28, "RPBE": -0.74}}, "rise_from_the_clean_face_eV": {"rev-vdW-DF2": -1.42, "r²SCAN+rVV10": -1.54, "optB88-vdW": -1.46, "RPBE": -1.24, "range": "0.30 eV, 21% of their mean size (0.12 eV without RPBE)", "signs": "agree"}, "in_rev-vdW-DF2": {"bonded": "N to 1 Ir", "bonded_on_the_clean_face": "N to 1 Ir", "bonds_to_the_slab_Å": {"N1–Ir(s)": [2.09]}, "own_bonds_Å": {"N1–H2": 1.03, "N1–H3": 1.03, "N1–H4": 1.03}, "bader_charge_e": 0.39, "bader_charges_e": {"N1": -1.01, "H2": 0.46, "H3": 0.47, "H4": 0.47}, "work_function_eV": {"the_layer_alone": 7.64, "with_it": 6.99}, "wavenumbers_cm-1": "239 263 301 478 895 904 1293 1552 1564 3174 3263 3282", "to_the_nearest_spectators_Å": ["H4–F(l) 1.83", "H3–F(l) 1.85", "H2–F(l) 1.87"], "structure_Å": "N1 0.00 0.00 2.09; H2 0.98 0.02 2.43; H3 -0.49 0.86 2.39; H4 -0.51 -0.83 2.43; Ir(s) 0.02 -0.04 0.00; F(l) -1.25 -2.44 1.94; F(l) -1.44 2.38 1.94; F(l) 2.78 -0.12 1.97"}, "run_times": ["a search for a fragment's layers with the learned potential PET-MAD (118 atoms): 2,085 s on 16 vCPUs (AMD EPYC).", "anneals by molecular dynamics, and relaxations with a learned potential, and not DFT (104 atoms): 139 s on one shared H100.", "relaxations with a learned potential, and not DFT, 2 runs (104 to 108 atoms): 1 s each on one shared H100.", "rev-vdW-DF2 relaxation of a slab in our DFT code, 8 runs (104 to 108 atoms): 63 to 441 s each on 16 vCPUs (AMD EPYC, Intel Xeon).", "rev-vdW-DF2 single point on a slab in our DFT code, with a search for lower electronic states, 3 runs (104 to 108 atoms): 214 to 568 s each on 16 vCPUs (AMD EPYC, Intel Xeon).", "a search for a fragment's poses with the learned potential PET-MAD (100 atoms): 77 s on 16 vCPUs (AMD EPYC).", "a search for a fragment's poses among spectators with the learned potential PET-MAD (108 atoms): 280 s on 16 vCPUs (Intel Xeon).", "r²SCAN+rVV10 single point on a slab in our DFT code, with a search for lower electronic states, 2 runs (104 to 108 atoms): 203 to 566 s each on 16 vCPUs (AMD EPYC, Intel Xeon).", "optB88-vdW single point on a slab in our DFT code, with a search for lower electronic states, 2 runs (104 to 108 atoms): 80 to 184 s each on 16 vCPUs (AMD EPYC, Intel Xeon).", "RPBE single point on a slab in our DFT code, with a search for lower electronic states, 2 runs (104 to 108 atoms): 52 to 77 s each on 16 vCPUs (AMD EPYC).", "rev-vdW-DF2 force constants of an adsorbate by finite differences in our DFT code (108 atoms): 1,019 s on 16 vCPUs (Intel Xeon)."]}